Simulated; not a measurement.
{"formula": "Rb2KTl3Cl6", "space_group": "C2/m", "property": "effective masses", "method": {"name": "r²SCAN+rVV10 without spin–orbit coupling or phonons, as the bare bands' conductivity masses, averaged over each edge's carriers at 300 K", "program": "The DFT code and BoltzTraP2 26.3.1"}, "notes": ["A carrier's mass is the harmonic mean over directions.", "The distance to the next band is the least at one k-point, among the states within 0.1 eV of the edge.", "Spin–orbit coupling on its heavy atoms can change the masses markedly.", "Coordinates of k are in the reciprocal axes of the conventional cell.", "The remaining notes are on the crystal's structure and ground state.", "Without spin–orbit coupling, the gap in r²SCAN+rVV10 of a halide of Tl or Pb is typically about 10% too narrow.", "With spin–orbit coupling a gap in r²SCAN+rVV10 is usually too narrow, so it needn't be nearer the real one than the gap without."], "caution": "Some of these results are doubtful; see the notes after them.", "structure": {"cell": {"a": 19.738, "b": 4.522, "c": 9.077, "beta": 103.21}, "sites": [["Rb", "4i", 0.3343, 0, 0.6703], ["K", "2a", 0, 0, 0], ["Tl", "2c", 0, 0, 0.5], ["Tl", "4i", 0.3329, 0, 0.166], ["Cl", "4i", 0.1613, 0, 0.0751], ["Cl", "4i", 0.1654, 0, 0.583], ["Cl", "4i", 0.497, 0, 0.2415]], "relaxed_in": "r²SCAN+rVV10", "starting_structure": "a calculated one from the Alexandria database"}, "values": {"electron_mass_mₑ": 0.5, "electron_masses_by_direction_mₑ": {"at 21° from [10−1]": 0.65, "across that direction": 0.45}, "electron_density_of_states_mass_mₑ": 0.5, "effective_density_of_conduction_states_at_300_K_per_cm3": 8.8e+18, "conduction_bottom_at": "zone-boundary point k = (1, 0, −0.5)", "distance_to_the_next_conduction_band_eV": 0.47, "hole_mass_mₑ": 6.4, "hole_masses_by_direction_mₑ": {"at 6° from c": 4.8, "along b": 5.0, "at 6° from the normal to the bc plane": 16}, "hole_density_of_states_mass_mₑ": 12, "effective_density_of_valence_states_at_300_K_per_cm3": 9.9e+20, "valence_top_at": "zone-boundary point k = (0.5, 0.5, −0.5)", "distance_to_the_next_valence_band_eV": 0.0}, "ground_state": {"method": "r²SCAN+rVV10", "program": "dft", "energy_above_hull_meV_per_atom": 25, "magnetic_order": "none"}, "notes_on_the_results": {"notes": ["The valence band comes within 0.02 eV of its top at the zone-boundary point k = (1, 0, −0.5) too."], "on_the_method": {"known_error": "We have no test on bands as narrow as its holes', whose masses depend strongly on the functional, and whose real carriers often hop as small polarons."}}, "run_times": {"this_property": ["r²SCAN+rVV10 single point with band energies, 5 runs (12 atoms, 24 k-points): from 8 s (bands at 50 k-points) to 32 s (bands at 320 k-points) on 16 vCPUs (Intel Xeon), summing to 1.8 min.", "BoltzTraP2, band interpolation and Boltzmann transport (12 atoms, 5 bands, 387 irreducible k-points): 5 s on 4 vCPUs (AMD EPYC).", "Together these used 29 vCPU-minutes."]}}